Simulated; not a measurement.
{"formula": "Sr8ZnBi5", "space_group": "I-4", "property": "electric field gradients and quadrupole couplings", "method": {"name": "r²SCAN+rVV10", "program": "dft", "known_error": "In our tests on 74 crystals, none a known magnet or with a U, 83 quadrupole couplings lay typically 10% from the measured ones, but small ones can be far off, and in four salts with nearly degenerate d orbitals Fe's Mössbauer splittings were mostly 1.6 to 3 times too large."}, "notes": ["The gradients are for atoms at rest. Vzz is the tensor's principal value of largest size. A coupling is the size of eQVzz/h, for the isotope's tabulated quadrupole moment Q (Stone, IAEA, INDC(NDS)-0833, 2021, and for Bi arXiv:2503.19488). A site's number counts its element's sites in the structure's order. The gradients are calculated with harder PAW data than usual, which can change the gradients at elements other than Bi by about a tenth.", "Spin–orbit coupling is left out, which can move the gradients at and beside Bi. In our tests it moved some heavy elements' by next to nothing, and Bi's in Bi₂Se₃ by over half.", "The gradients are those of the magnetic state, whose order, uneven filling of the orbitals or slight distortion can give a site a gradient or an asymmetry that the structure's symmetry forbids. Where it makes a site's atoms differ, the largest is given. An NQR line leaves out the hyperfine field of that order, which would split it.", "The remaining notes are on the crystal's structure and ground state.", "r²SCAN+rVV10 can give a metal moments that are too large, or that the real one lacks, and can choose the wrong order."], "caution": "Some of these results are doubtful; see the notes after them.", "structure": {"cell": {"a": 10.088, "c": 10.132}, "sites": [["Sr", "8g", 0.075, 0.3307, 0.9494], ["Sr", "8g", 0.0735, 0.1834, 0.3135], ["Zn", "2a", 0, 0, 0], ["Bi", "2c", 0, 0.5, 0.25], ["Bi", "8g", 0.1348, 0.2538, 0.6302]], "relaxed_in": "r²SCAN+rVV10", "starting_structure": "a calculated one from the Alexandria database"}, "values": {"sites": {"Sr1": {"Vzz_1e21_V_per_m2": 5.07, "asymmetry": 0.52, "isotope": "87Sr", "quadrupole_coupling_size_MHz": 37.4, "highest_NQR_line_MHz": 6.1}, "Sr2": {"Vzz_1e21_V_per_m2": 2.27, "asymmetry": 0.79, "isotope": "87Sr", "quadrupole_coupling_size_MHz": 16.7, "highest_NQR_line_MHz": 2.64}, "Zn": {"Vzz_1e21_V_per_m2": -6.53, "asymmetry": 0.0, "isotope": "67Zn", "quadrupole_coupling_size_MHz": 19.3, "highest_NQR_line_MHz": 5.78}, "Bi1": {"Vzz_1e21_V_per_m2": 14.6, "asymmetry": 0.0, "Vzz_axis": "along c", "isotope": "209Bi", "quadrupole_coupling_size_MHz": 149, "highest_NQR_line_MHz": 24.8}, "Bi2": {"Vzz_1e21_V_per_m2": 27.5, "asymmetry": 0.47, "Vzz_axis": "at 82° to its shortest bond (to Sr)", "isotope": "209Bi", "quadrupole_coupling_size_MHz": 280, "highest_NQR_line_MHz": 45.9}}}, "ground_state": {"method": "r²SCAN+rVV10", "program": "dft", "energy_above_hull_meV_per_atom": 76, "magnetic_order": "ferromagnetic"}, "notes_on_the_results": {"notes": ["By Löwdin's projections, Bi1's p orbital along the axis of Vzz holds 1.31 electrons, and the two across it 1.34 each on average; Bi2's p orbital along the axis of Vzz holds 1.27 electrons, and the two across it 1.34 each on average. These counts move charge from anions to cations, so they compare only between sites with like neighbours, and to about 0.03 electron. In our tests an imbalance of under 0.2 electron followed the gradient poorly.", "At Sr1, Sr2 and Zn, a coarser mesh of k-points may change the gradient by up to a quarter, or by 0.04 × 10²¹ V/m² where it is small."]}, "run_times": {"this_property": ["r²SCAN+rVV10 single point with electric field gradients, 2 runs (14 atoms, spin-polarised, 800 eV cutoff): 2.2 min (192 k-points) and 4.9 min (500 k-points) on 16 vCPUs (AMD EPYC).", "r²SCAN+rVV10 single point (14 atoms, 192 k-points, spin-polarised): 3.0 min on 16 vCPUs (Intel Xeon).", "Together these used 2.7 vCPU-hours."]}}